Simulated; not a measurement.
{"formula": "Rb2Ni2PoO6", "space_group": "C2/m", "property": "magnetic ground state among collinear orders", "method": {"name": "r²SCAN+U (U = 2.4 eV on Ni)", "program": "dft", "known_error": "On oxides and halides with a U in our tests, it told rightly whether a magnet has a net moment or is an antiferromagnet in 158 of 184, missed measured ordered moments by 0.3 μB on average, and gave an order to 10 of 11 that really have none."}, "notes": ["The moments are spins alone, and a site's is that within a sphere whose radius is about 0.4 of its atom's shortest bond.", "A label such as O2 counts that element's sites, in the structure's order.", "The values with spin–orbit coupling rest on a further run, with no atom moved and the spins started along c. All the others leave it out.", "Nearly all the compounds of Po from which the hull is built are copies of like elements' compounds, so a missing competing phase is likelier than usual.", "In our tests on oxides of divalent Mn or Ni, the gap in r²SCAN with a U was mostly too narrow, by up to 1.8 eV."], "caution": "Some of these results are doubtful; see the notes after them.", "values": {"magnetic_order": "antiferromagnetic", "kind_of_order_is_decided_in_this_method": true, "net_moment_μB_per_formula_unit": 0.0, "site_moments_μB": {"Ni": [1.7, -1.7], "O2": [0.08, -0.08]}, "with_spin_orbit": {"sizes_of_spin_moments_μB": {"Ni": 1.7}}, "without_it_on_the_same_k_points": {"sizes_of_spin_moments_μB": {"Ni": 1.7}}, "list_of_orders": [{"order": "the ground state's order (spins opposed in 1/3 of the Ni–Ni pairs at 3.14 Å, all at 6.73 Å and all at 6.86 Å)", "energy_meV_per_magnetic_atom": -2.8}, {"order": "spins opposed in 1/3 of the Ni–Ni pairs at 3.14 Å, half at 6.73 Å and none at 6.86 Å", "energy_meV_per_magnetic_atom": -2.7}, {"order": "spins opposed in 1/3 of the Ni–Ni pairs at 3.14 Å, half at 6.73 Å and all at 6.86 Å", "energy_meV_per_magnetic_atom": -2.7}, {"order": "spins opposed in 1/3 of the Ni–Ni pairs at 3.14 Å, none at 6.73 Å and none at 6.86 Å", "energy_meV_per_magnetic_atom": -2.7}, {"order": "parallel spins", "energy_meV_per_magnetic_atom": 0}, {"order": "spins opposed in all of the Ni–Ni pairs at 3.14 Å, none at 6.73 Å and all at 6.86 Å", "energy_meV_per_magnetic_atom": 1.5}]}, "structure": {"cell": {"a": 5.43, "b": 9.412, "c": 6.858, "beta": 108.22}, "sites": [["Rb", "4g", 0, 0.1707, 0], ["Ni", "4h", 0, 0.3337, 0.5], ["Po", "2c", 0, 0, 0.5], ["O", "4i", 0.2634, 0, 0.3375], ["O", "8j", 0.2259, 0.1638, 0.6649]], "relaxed_in": "r²SCAN+U (U = 2.4 eV on Ni)", "starting_structure": "a guess, made by putting other elements into another crystal's structure, with its cell estimated from like compounds, by learned potentials and a fit to DFT's volumes"}, "ground_state": {"method": "r²SCAN+U", "program": "dft", "energy_above_hull_meV_per_atom": 5}, "notes_on_the_results": {"notes": ["By their coarse meshes of k-points, the list's energies can be several meV off.", "Spins are opposed in 1/3 of the Ni–Ni pairs at 3.14 Å.", "This is the lowest state found from 18 collinear starts. The list's distances and energies, per Ni, are from rougher runs with fewer k-points, on the structure relaxed from parallel spins. With the full k-points, and relaxed only where that promised a gain, this state lies 2.7 meV per Ni below parallel spins. Relaxing this order promised next to no gain, so its structure is the one to which the parallel start relaxed. The list leaves out further states, from −0.1 up."]}}